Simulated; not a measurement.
{"property": "binding energies and charge levels of a defect pair", "host": "monoclinic HfO₂", "formula": "HfO2", "space_group": "P2_1/c", "defect": "In on a site of Hf next to an interstitial Li", "symbol": "In_Hf–Li_i", "method": "The defects' values and the gaps are calculated by DFT, and not measured. The main ones are the hybrid HSE06's, with PBE0's and r²SCAN's beside them where those were obtained. The program is the DFT code, a plane-wave PAW code, at 420 eV, with one mean-value k-point in each supercell. In every functional the cell is held at r²SCAN's lattice, and the host's sites and the distances between them are r²SCAN's. At each charge r²SCAN relaxed many starts in the small cell (sites, bonds made or broken, spins and random moves), and the best of those in the main cell. HSE06 then relaxed the best few at the charges that might be stable, with further starts where a carrier might settle on one atom. PBE0, whose gap is wider, relaxed HSE06's lowest states again. Charged cells have Kumagai and Oba's correction (Phys. Rev. B 89, 195205), by our own code, with the static permittivity. Band edges are the perfect crystal's in the same functional, a hybrid's from a coarse mesh plus r²SCAN's change to a fine one, and they aren't shifted to the measured gap. As a check of the size, r²SCAN's lowest structures were relaxed again in the large cell. There is no spin–orbit coupling, dispersion term or vibrational energy. Each run's spin is collinear and fixed. Open shells with no net spin were tried only on dangling bonds in a covalent crystal, or where some moments had turned over by themselves. Holes on separate anions were mostly tried only with parallel spins, so their net spin is undecided.", "known_error": "Against 60 measured levels of pairs, most of them in Si and none a deep one in an oxide, this method's HSE06 missed by 0.09 eV on average and by at most 0.42, so close levels or spins may be in the wrong order, and 14 of the 60 came out metastable or at or beyond a band's edge. Against 18 measured binding energies HSE06 missed by 0.21 eV on average and by at most 0.74, nearly always binding too strongly. Other functionals' values weren't checked against measurements. Levels in wide-gap oxides and nitrides are probably less sure, since they move with the share of exact exchange. The large cell moved about 95% of r²SCAN's levels and bindings by 0.09 eV or less, though it tends to move a layered host's further. Searching 61 defects again, with three times the random moves, found a lower state in HSE06 for 5 of them, by 0.2 to 0.5 eV, and at 7 of 183 stable charges.", "definitions": "The two parts are nearest neighbours of their kinds of site, and an interstitial lies beside its partner or on an atom beside it. A binding energy is the separate parts' energy less the pair's, so it's positive where they attract. At a fixed charge the parts share it in the cheapest way that their counted states allow, which may leave a hole (h⁺) or an electron (e⁻) to the crystal. At a given Fermi level each has its own stable charge, and electrons come and go at that level. A neutral defect is the lowest of its neutral state and its charged ones with their carriers given to the crystal, at the band's edge or self-trapped. Each charge has the lowest sites, shape and spin that were found for it, so a level may join states on unlike sites. Levels are thermodynamic. Stable charges, structures and unlabelled values are HSE06's. A level at or just beyond an edge is of a localised state, and may lie inside the real gap, above all where HSE06's is too narrow. Another functional's values are for the same charges, from its own valence band, and may lie outside its own gap. They're left out where no such state was obtained in it, or its lowest isn't counted. A state isn't counted if a carrier has over 30% of its weight spread on the far half of the atoms, so shallow, hydrogen-like levels are missing, and such a donor or acceptor shows as charged across the gap. Nor is one in which the host breaks down at an extreme charge, by joining its anions with more holes than the parts bring or by further atoms leaving their sites, though most that have a milder charge's shape do count, as do most pairs with v_O at +2. Such states weren't searched in full. A state's energy is its cell's less the perfect cell's, with its electrons exchanged at the valence band's top and no reservoir for its atoms. Its nearest atoms are in Å from its middle. An atom's moment is the spin in its share of the cell, which can be a neighbour's dangling bond's. A small v is a vacancy.", "notes_with_values_in_HSE06_unless_they_name_another_method": ["Some of these results are doubtful; see the notes after them."], "band_gap_eV": {"HSE06": 5.69, "PBE0": 6.45, "r2SCAN": 4.59}, "binding_energies": {"at_fixed_charge": [{"reaction": "In_Hf(0) + Li_i(+1) → In_Hf–Li_i(+1)", "binding_eV": {"HSE06": 0.26, "PBE0": 0.25}}, {"reaction": "In_Hf(-1) + Li_i(+1) → In_Hf–Li_i(0)", "binding_eV": {"HSE06": 0.52, "PBE0": 0.52, "r2SCAN": 0.51, "r2SCAN_in_the_large_cell": 0.51}}, {"reaction": "In_Hf(-1) + Li_i(-1) → In_Hf–Li_i(-2)", "binding_eV": {"HSE06": 0.28, "PBE0": 0.3, "r2SCAN": 0.24, "r2SCAN_in_the_large_cell": 0.22}}], "by_fermi_level_in_HSE06": [{"fermi_level": "the host's own trapped hole's", "reaction": "In_Hf(+1) + Li_i(+1) + e⁻ → In_Hf–Li_i(+1)", "doubt": "Undecided, since in HSE06 it would move by -0.8 eV with the rearranged states that aren't counted.", "binding_eV": {"HSE06": 0.01}}, {"fermi_level": "mid-gap", "reaction": "In_Hf(-1) + Li_i(+1) → In_Hf–Li_i(0)", "binding_eV": {"HSE06": 0.52}}, {"fermi_level": "the conduction band's bottom", "reaction": "In_Hf(-1) + Li_i(-1) → In_Hf–Li_i(-2)", "binding_eV": {"HSE06": 0.28}}], "between_neutral_defects_in_HSE06": {"binding_eV": {"HSE06": 5.37}, "with_their_carriers_in_the_crystal": []}}, "stable_charges_in_HSE06": [1, 0, -2], "charge_transition_levels": [{"transition": "(+1/0)", "above_valence_band_eV": {"HSE06": 0.31, "PBE0": 0.68}, "below_conduction_band_in_HSE06_eV": 5.38}, {"transition": "(0/-2)", "above_valence_band_eV": {"HSE06": 5.54, "PBE0": 5.93, "r2SCAN": 4.74, "r2SCAN_in_the_large_cell": 4.75}, "below_conduction_band_in_HSE06_eV": 0.15}], "levels_of_metastable_charges_between": [{"transition": "(0/-1)", "above_valence_band_eV": {"HSE06": 5.64}, "below_conduction_band_in_HSE06_eV": 0.05}, {"transition": "(-1/-2)", "above_valence_band_eV": {"HSE06": 5.43}, "below_conduction_band_in_HSE06_eV": 0.25}], "parts_alone": {"In_Hf": {"stable_charges_in_HSE06": [1, 0, -1], "charge_transition_levels": [{"transition": "(+1/0)", "above_valence_band_eV": {"HSE06": 0.35, "PBE0": 0.73}, "below_conduction_band_in_HSE06_eV": 5.34}, {"transition": "(0/-1)", "above_valence_band_eV": {"HSE06": 0.57, "PBE0": 0.95, "r2SCAN": 0.09, "r2SCAN_in_the_large_cell": 0.07}, "below_conduction_band_in_HSE06_eV": 5.11}]}, "Li_i": {"stable_charges_in_HSE06": [1, -1], "charge_transition_levels": [{"transition": "(+1/-1)", "above_valence_band_eV": {"HSE06": 5.42, "PBE0": 5.82, "r2SCAN": 4.61, "r2SCAN_in_the_large_cell": 4.6}, "below_conduction_band_in_HSE06_eV": 0.27}], "levels_of_metastable_charges_between": [{"transition": "(+1/0)", "above_valence_band_eV": {"HSE06": 5.43, "PBE0": 5.83, "r2SCAN": 4.58, "r2SCAN_in_the_large_cell": 4.58}, "below_conduction_band_in_HSE06_eV": 0.26}, {"transition": "(0/-1)", "above_valence_band_eV": {"HSE06": 5.41, "PBE0": 5.81, "r2SCAN": 4.65, "r2SCAN_in_the_large_cell": 4.63}, "below_conduction_band_in_HSE06_eV": 0.28}]}}, "states": [{"method": "HSE06", "charge": 1, "stable_for_fermi_levels_eV": [0.0, 0.31], "net_spin_μB": 1, "structure": "One Li lies between the sites, with 5 O at 1.84 to 2.13 Å, 1 In at 2.36 Å and 1 Hf at 2.61 Å. One In lies on a 7-fold site of Hf, with 7 O at 2.11 to 2.46 Å and 1 Li at 2.36 Å. Those two atoms are 2.36 Å apart. Its largest moments, in μB, are 0.48 on O and 0.44 on O.", "energy_eV": {"HSE06": 9919.925}, "of_which_Kumagai_Oba_correction_eV": 0.004, "nearest_atoms": ["Li -0.69 -0.20 0.94", "In 0.69 0.20 -0.94", "O -1.58 -1.67 1.58", "O -1.03 0.80 2.53", "O -0.59 1.65 0.00", "O 2.18 1.40 -1.80", "O 1.17 -1.21 0.69", "O -1.19 -0.83 -1.03", "O 1.72 -1.37 -1.99", "O -0.19 0.90 -2.92", "O 1.78 1.33 0.95", "Hf -2.87 -0.22 2.38", "Hf 0.17 2.39 1.86", "Hf 0.15 -2.83 1.89", "O 0.78 -1.34 3.29", "O 0.16 1.61 -5.12"], "next_state_found": {"method": "HSE06", "higher_by_eV": {"HSE06": 0.07}, "net_spin_μB": 1, "structure": "One Li lies between the sites, with 5 O at 1.80 to 2.32 Å, 1 In at 2.42 Å and 2 Hf at 2.67 to 2.73 Å. One In lies on a 7-fold site of Hf, with 7 O at 2.12 to 2.41 Å and 1 Li at 2.42 Å. Those two atoms are 2.42 Å apart. Its largest moments, in μB, are 0.80 on O."}}, {"method": "HSE06", "charge": 0, "stable_for_fermi_levels_eV": [0.31, 5.54], "net_spin_μB": 0, "structure": "One Li lies between the sites, with 5 O at 1.84 to 2.10 Å, 1 In at 2.37 Å and 1 Hf at 2.62 Å. One In lies on a 7-fold site of Hf, with 7 O at 2.13 to 2.46 Å and 1 Li at 2.37 Å. Those two atoms are 2.37 Å apart.", "energy_eV": {"HSE06": 9920.235}, "of_which_Kumagai_Oba_correction_eV": 0, "nearest_atoms": ["Li -0.67 -0.22 0.95", "In 0.67 0.22 -0.95", "O -1.59 -1.68 1.59", "O -1.03 0.80 2.53", "O -0.61 1.66 0.04", "O 1.17 -1.21 0.69", "O -1.21 -0.84 -0.98", "O -0.20 0.90 -2.77", "O 2.23 1.39 -1.81", "O 1.71 -1.37 -2.00", "O 1.78 1.33 0.94", "Hf -2.88 -0.22 2.37", "Hf 0.14 -2.83 1.88", "Hf 0.16 2.39 1.86", "O 0.78 -1.34 3.28"], "next_state_found": {"method": "HSE06", "higher_by_eV": {"HSE06": 0.19}, "net_spin_μB": 0, "structure": "One In lies on a 7-fold site of Hf, with 7 O at 2.05 to 2.38 Å and 1 Li at 2.46 Å. One Li lies between the sites, with 4 O at 1.78 to 2.02 Å, 1 In at 2.46 Å and 3 Hf at 2.69 to 2.76 Å. Those two atoms are 2.46 Å apart."}}, {"method": "HSE06", "charge": -1, "stable_for_fermi_levels_eV": null, "net_spin_μB": 1, "structure": "One Li lies between the sites, with 4 O at 1.88 to 1.95 Å, 1 In at 2.42 Å and 1 Hf at 2.54 Å. One In lies on a 7-fold site of Hf, with 7 O at 2.14 to 2.42 Å and 1 Li at 2.42 Å. Those two atoms are 2.42 Å apart. Its largest moments, in μB, are 0.30 on Hf.", "energy_eV": {"HSE06": 9925.873}, "of_which_Kumagai_Oba_correction_eV": 0.128}, {"method": "HSE06", "charge": -2, "stable_for_fermi_levels_eV": [5.54, 5.69], "net_spin_μB": 0, "structure": "One In lies 0.43 Å from a 7-fold site of Hf, with 7 O at 2.23 to 2.70 Å and 1 Li at 2.41 Å. One Li lies between the sites, with 5 O at 1.87 to 2.08 Å, 1 In at 2.41 Å and 1 Hf at 2.71 Å. Those two atoms are 2.41 Å apart.", "energy_eV": {"HSE06": 9931.307}, "of_which_Kumagai_Oba_correction_eV": 0.469, "nearest_atoms": ["In 0.64 0.36 -0.95", "Li -0.64 -0.36 0.95", "O -1.60 -1.79 1.66", "O -0.83 1.53 0.31", "O -1.07 0.66 2.69", "O -1.24 -0.94 -0.93", "O 1.16 -1.38 0.88", "O -0.19 0.65 -3.00", "O 1.73 -1.50 -1.94", "O 2.69 1.51 -2.09", "O 1.80 1.31 1.30", "Hf -2.89 -0.35 2.46", "Hf 0.13 -2.95 1.98", "Hf 0.09 2.26 2.01", "Hf -2.36 -2.48 -0.24"], "next_state_found": {"method": "HSE06", "higher_by_eV": {"HSE06": 0.14}, "net_spin_μB": 0, "structure": "One In lies between the sites, with 4 O at 2.06 to 2.49 Å, 1 Li at 2.52 Å and 1 Hf at 2.81 Å. One Li lies 0.93 Å from a 7-fold site of Hf, with 4 O at 1.79 to 2.28 Å, 1 In at 2.52 Å and 1 Hf at 2.78 Å. Those two atoms are 2.52 Å apart."}}], "search": {"charges_tried": [-6, -5, -4, -3, -2, -1, 0, 1, 2], "r2SCAN_relaxations_in_the_small_cell": 563, "r2SCAN_relaxations_in_the_main_cell": 56, "HSE06_relaxations": 34}, "host_crystal": {"lattice": "relaxed in r²SCAN", "primitive_cell_Å": ["5.1140 0.0000 -0.0063", "0.0000 5.1815 0.0000", "-0.8642 0.0000 5.2243"], "atoms_Å": ["Hf 0.8923 0.2168 1.5230", "Hf 3.3574 4.9648 3.6950", "Hf 3.7896 2.8075 1.0828", "Hf 0.4602 2.3740 4.1351", "O -0.1845 3.8465 2.7241", "O 4.4343 1.3350 2.4938", "O 4.0022 1.2557 5.1060", "O 0.2476 3.9258 0.1120", "O 1.6318 0.8613 3.4243", "O 2.6180 4.3202 1.7937", "O 2.1859 3.4521 4.4058", "O 2.0639 1.7294 0.8121"], "static_permittivity_in_r2SCAN_xx_yy_zz": [19.8, 18.3, 15.0], "supercells": {"small": {"atoms": 96, "nearest_image_Å": 10.6}, "main": {"atoms": 144, "nearest_image_Å": 12.4, "matrix": [[-1, 2, -1], [1, 2, 1], [2, -1, -1]], "k_point": [0.23, -0.23, -0.208]}, "large": {"atoms": 288, "nearest_image_Å": 15.9}}}, "notes_on_the_results": {"notes_with_values_in_HSE06_unless_they_name_another_method": ["In_Hf–Li_i(-2) has more electrons than such parts usually hold, near the conduction band, so some may be the host's own.", "As the cell gives it, In_Hf–Li_i would also take the charge -4 within 0.3 eV of the conduction band. That isn't counted, as those electrons may be the host's own, and so may those of any level as near to that band.", "In_Hf–Li_i(-4) has a state in which atoms of the host have left their sites, which isn't counted, whether the host or a guest holds the further electrons. It would lie under the more positive charges for a Fermi level above 5.53 eV.", "In_Hf–Li_i(-3) has a state in which atoms of the host have left their sites, which isn't counted, whether the host or a guest holds the further electrons. It would lie under the more positive charges for a Fermi level above 5.49 eV.", "In_Hf(+1) has a state in which atoms of the host have joined or left their sites to take the further holes, which isn't counted. It would lie under the less positive charges for a Fermi level below 0.79 eV. The state that is given lies 0.66 eV above it.", "In_Hf(+2) has a state in which atoms of the host have joined or left their sites to take the further holes, which isn't counted. It would lie under the less positive charges for a Fermi level below 0.59 eV.", "Li_i(-1) has more electrons than such parts usually hold, near the conduction band, so some may be the host's own.", "In HSE06 the host traps a hole by itself, 0.10 eV from the band's edge, so a further one that a defect holds no more than 0.05 eV deeper isn't counted."]}, "run_times": ["search of many r²SCAN relaxations, four at a time, in the small cell, 12 runs (96 to 97 atoms): 1,243 to 4,199 s each on 16 vCPUs (AMD EPYC).", "r²SCAN relaxation, in the main cell, 57 runs: 79 to 492 s each on 8 vCPUs (AMD EPYC, Intel Xeon).", "HSE06 band edges, in the primitive cell (12 atoms): 17 s on 32 vCPUs (AMD EPYC).", "r²SCAN band edges, in the primitive cell, 2 runs (12 atoms): 8 to 42 s each on 32 vCPUs (AMD EPYC).", "HSE06 relaxation, in the main cell, 35 runs: 7 to 44 s each on one H100.", "r²SCAN relaxation, in the large cell: 94 s on 32 vCPUs (AMD EPYC).", "r²SCAN relaxation, in the large cell, 3 runs: 7 to 10 s each on one H100.", "PBE0 relaxation, in the main cell, 6 runs: 7 to 12 s each on one H100.", "PBE0 band edges, in the primitive cell (12 atoms): 15 s on 32 vCPUs (AMD EPYC)."]}